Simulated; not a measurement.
{"material": "amorphous SiO₂/largely crystalline HfO₂ with an oxide layer of 50% Ba and 50% Te", "family": "dipole layers between amorphous silica and largely crystalline hafnia", "design": {"dopant": "Te", "codopant": "Ba", "share": 50}, "added_cations_1e14_per_cm2": {"Ba": 3.63, "Te": 3.63}, "method": "Learned potentials made this structure. NEP89 quenched the two films, and PET-MAD relaxed them, and then, with every mass set to 25 u, melted the middle of the stack at 5000 K, held it at 3200 K for 4.5 ps, cooled it to 1400 K in 9 ps and then to 100 K, and relaxed it. r²SCAN at 500 eV (PAW, Γ point, dipole correction) then relaxed it for up to 12 steps, towards 0.12 eV/Å. Atoms tagged 0 stayed where the potentials put them, and those tagged 2 moved as one body. The undoped stacks' and crystalline oxides' values were calculated beforehand in the DFT code, with the same PAW files. A threshold shift is the vacuum step of a blank, which is the same stack with a layer of HfO₂, less this stack's.", "check_against_measurements": "This method missed its check: for six elements, differences between mean shifts were 0.32 V off, where 0.25 was allowed and predicting no change gives 0.44. That supports a large change's direction, and not its size. The other quantities are unchecked. No measured shift was compared for Ba. No measured shift was compared for Te.", "limits": "There is no silicon channel, gate metal or fixed charge, and the layer was put at the interface by hand. The potentials have no explicit long-range electrostatics. PET-MAD's energies favour large dipoles more than r²SCAN's do, so it probably exaggerates differences between layers. The slab's free faces can set its gap. The melt's height is fixed by an assumed volume for each oxide, which the added thickness mostly repeats.", "note": "This is one small glass. Its step scatters from glass to glass by 0.6 to 1.2 V, depending on the layer, so only the mean of many is a prediction. A state's shares are as the DFT code divides it among the atoms, and another division would give other shares.", "zero_of_the_shifts": "The blank only adds HfO₂ to HfO₂, which should shift nothing, yet its vacuum step lies 0.26 ± 0.05 V from that of the stack with no layer, for an unknown cause. So the zero of these shifts is unsure by about that much, and those from the blank were mostly more negative than the measured ones.", "threshold_shift_of_all_cells_V": {"mean": -1.042, "standard_error": 0.08, "cells": 127, "mean_from_the_stack_with_no_layer": -0.766}, "r2SCAN": {"vacuum_step_hafnia_less_silica_eV": 0.424, "slab_gap_eV": 2.609, "highest_filled_state_shares": {"Si": 0.0, "O": 0.95, "Hf": 0.05, "Ba": 0.0, "Te": 0.0}, "lowest_empty_state_shares": {"Si": 0.0, "O": 0.49, "Hf": 0.02, "Ba": 0.02, "Te": 0.46}, "threshold_shift_V": -1.933, "largest_force_left_eV_per_angstrom": 0.973, "dopants": {"Ba": {"effective_coordination_number": 6.22, "oxygen_bond_angstrom": 2.739, "share_of_its_oxygens_on_Si": 0.32, "share_of_its_oxygens_on_Hf": 0.55}, "Te": {"effective_coordination_number": 3.07, "oxygen_bond_angstrom": 1.916, "share_of_its_oxygens_on_Si": 0.08, "share_of_its_oxygens_on_Hf": 0.67}}, "Si_O_Si_bridges": 46, "oxygens_on_one_Si": 4, "O_O_bonds": 0}, "structure_from_the_learned_potentials": {"cell_angstrom": [10.5, 10.5, 30.0], "elements": "Si O O O O O O Si O Si O O Si O Si Si O O O O O O O Si O Si Si Si O Si O O Si O Si O O O Si Si O O O O O O Si Si O O O O O O Si Si O O O O O Si Si O O O O Si O Si O Si O Hf Hf O Hf Hf Hf O O Hf Hf O O Hf Hf O Hf O O O O O O O Hf O Hf Hf O O O Hf O O O O O O Hf O O Hf O O O Hf O O O Hf O O O Hf O Hf O O O O O O O Hf Hf O Hf Hf O O O O O O O O O O O Ba O O O Ba O Ba Te Ba Te Te O Te", "tags": "00010101010100010110011010101001110000010110100111100011001011001011111012222121222122121121212221111221221122111111122222211221112121211221211111111111111111111111", "positions_angstrom": [[4.192, 7.309, 6.37], [10.113, 2.678, 7.046], [5.676, 0.878, 5.248], [4.018, 4.848, 12.333], [7.445, 2.252, 6.754], [2.562, 9.135, 10.298], [2.158, 2.069, 6.525], [3.879, 8.957, 11.228], [2.629, 6.923, 6.143], [1.005, 0.887, 12.434], [1.363, 6.406, 8.471], [2.126, 5.942, 10.92], [7.486, 5.762, 8.704], [6.693, 7.176, 8.591], [5.198, 10.013, 6.067], [8.976, 0.212, 9.736], [8.448, 8.192, 6.504], [7.643, 5.398, 10.252], [8.829, 6.396, 12.478], [10.499, 6.681, 6.103], [5.989, 3.708, 5.38], [6.083, 3.356, 11.738], [0.308, 7.794, 10.401], [3.377, 1.341, 7.32], [0.871, 9.802, 12.076], [1.363, 6.176, 6.843], [8.562, 0.606, 12.871], [5.959, 2.256, 6.13], [4.122, 10.191, 12.252], [1.162, 3.162, 7.206], [6.44, 9.789, 7.088], [8.634, 3.809, 12.025], [0.849, 6.316, 9.994], [8.444, 0.279, 11.263], [8.837, 1.728, 7.351], [5.156, 6.067, 6.011], [8.263, 9.516, 8.907], [6.666, 4.734, 7.75], [5.213, 7.354, 9.208], [8.875, 5.277, 11.346], [4.788, 8.552, 5.464], [4.414, 0.425, 14.886], [4.672, 6.1, 10.097], [4.737, 2.256, 7.23], [4.134, 2.294, 13.032], [1.644, 3.34, 8.762], [6.424, 5.077, 6.156], [3.78, 0.743, 13.487], [0.082, 10.325, 9.683], [3.682, 2.982, 10.485], [2.131, 0.948, 13.607], [8.926, 6.031, 8.021], [8.643, 1.626, 8.958], [3.774, 10.405, 6.736], [4.481, 3.341, 11.85], [7.31, 3.341, 12.819], [4.245, 7.67, 7.968], [7.83, 5.786, 5.656], [5.149, 8.653, 10.246], [1.404, 4.589, 6.52], [5.543, 6.364, 15.359], [0.95, 9.254, 10.552], [8.938, 6.659, 6.51], [8.978, 0.225, 6.738], [7.547, 1.817, 13.328], [2.813, 1.052, 8.818], [10.231, 5.246, 10.435], [2.358, 2.281, 9.819], [1.479, 1.756, 11.114], [3.646, 6.095, 11.366], [6.979, 4.312, 14.088], [8.029, 9.513, 7.296], [6.034, 4.374, 19.152], [9.577, 1.565, 24.325], [4.329, 9.398, 23.224], [0.83, 7.959, 24.749], [6.078, 1.563, 24.326], [0.749, 8.57, 19.484], [9.577, 6.814, 24.324], [4.245, 6.825, 20.378], [2.579, 8.282, 22.932], [7.827, 9.401, 23.227], [2.578, 6.811, 24.321], [9.568, 2.227, 19.296], [0.824, 5.518, 24.691], [0.828, 4.148, 23.223], [6.076, 5.91, 20.494], [7.823, 5.521, 24.698], [2.543, 5.816, 20.578], [0.812, 7.005, 20.917], [7.829, 2.713, 24.751], [7.696, 1.624, 20.836], [6.078, 3.034, 22.936], [6.291, 9.754, 18.876], [7.829, 7.962, 24.752], [4.327, 7.959, 24.75], [7.826, 4.151, 23.226], [9.575, 7.194, 18.939], [0.358, 6.242, 17.558], [5.996, 0.367, 20.577], [5.967, 1.875, 18.945], [2.578, 3.031, 22.931], [4.326, 2.71, 24.75], [7.823, 8.425, 19.337], [7.823, 0.272, 24.7], [9.566, 0.312, 22.74], [9.565, 9.774, 19.221], [8.1, 2.876, 17.209], [0.83, 2.71, 24.749], [2.573, 0.307, 22.739], [0.974, 3.079, 19.379], [7.892, 6.954, 20.865], [0.929, 1.648, 20.818], [4.33, 3.13, 19.556], [4.361, 1.696, 20.931], [4.291, 4.406, 21.123], [6.443, 7.032, 18.833], [0.828, 9.398, 23.223], [9.576, 8.286, 22.936], [6.073, 0.31, 22.74], [0.824, 0.268, 24.693], [4.328, 4.148, 23.223], [2.574, 5.557, 22.738], [10.212, 4.791, 18.776], [0.565, 4.095, 14.134], [6.078, 6.811, 24.325], [6.072, 5.56, 22.738], [2.668, 0.451, 20.59], [0.808, 9.708, 21.152], [0.434, 8.447, 17.157], [4.328, 0.268, 24.695], [0.673, 2.788, 17.133], [6.079, 8.284, 22.936], [2.715, 1.916, 18.992], [9.565, 5.561, 22.739], [7.671, 3.015, 19.403], [9.577, 0.661, 20.676], [9.577, 3.035, 22.936], [2.578, 1.562, 24.323], [9.619, 5.826, 20.62], [4.327, 5.517, 24.694], [9.397, 0.552, 16.598], [8.004, 4.384, 20.899], [0.81, 4.376, 21.049], [1.678, 5.783, 15.964], [2.665, 4.402, 19.088], [4.339, 9.696, 21.08], [5.201, 3.575, 16.219], [8.186, 9.867, 13.797], [2.373, 9.645, 19.074], [1.878, 6.892, 18.68], [6.354, 0.725, 16.595], [7.741, 9.611, 21.072], [9.617, 6.168, 15.744], [3.82, 7.551, 12.124], [2.787, 3.292, 15.525], [8.032, 8.754, 16.893], [6.884, 7.657, 13.397], [0.486, 5.91, 14.415], [4.248, 8.071, 18.129], [9.616, 2.448, 16.163], [6.495, 4.891, 15.952], [10.073, 1.265, 13.079], [9.598, 9.164, 16.0]]}, "structure_after_r2SCAN": {"cell_angstrom": [10.5, 10.5, 30.0], "elements": "Si O O O O O O Si O Si O O Si O Si Si O O O O O O O Si O Si Si Si O Si O O Si O Si O O O Si Si O O O O O O Si Si O O O O O O Si Si O O O O O Si Si O O O O Si O Si O Si O Hf Hf O Hf Hf Hf O O Hf Hf O O Hf Hf O Hf O O O O O O O Hf O Hf Hf O O O Hf O O O O O O Hf O O Hf O O O Hf O O O Hf O O O Hf O Hf O O O O O O O Hf Hf O Hf Hf O O O O O O O O O O O Ba O O O Ba O Ba Te Ba Te Te O Te", "tags": "00010101010100010110011010101001110000010110100111100011001011001011111012222121222122121121212221111221221122111111122222211221112121211221211111111111111111111111", "positions_angstrom": [[4.192, 7.309, 6.37], [10.113, 2.678, 7.046], [5.676, 0.878, 5.248], [4.022, 4.798, 12.294], [7.445, 2.252, 6.754], [2.537, 9.061, 10.221], [2.158, 2.069, 6.525], [3.855, 8.932, 11.179], [2.629, 6.923, 6.143], [1.037, 0.865, 12.382], [1.363, 6.406, 8.471], [2.156, 5.891, 10.878], [7.486, 5.762, 8.704], [6.693, 7.176, 8.591], [5.198, 10.013, 6.067], [8.982, 0.211, 9.718], [8.448, 8.192, 6.504], [7.679, 5.432, 10.251], [9.101, 6.316, 12.405], [10.499, 6.681, 6.103], [5.989, 3.708, 5.38], [6.096, 3.309, 11.569], [0.29, 7.744, 10.401], [3.377, 1.341, 7.32], [0.878, 9.779, 12.028], [1.363, 6.176, 6.843], [8.542, 0.676, 12.772], [5.959, 2.256, 6.13], [4.021, 10.235, 12.099], [1.162, 3.162, 7.206], [6.44, 9.789, 7.088], [8.641, 3.759, 11.924], [0.868, 6.28, 9.984], [8.404, 0.306, 11.201], [8.837, 1.728, 7.351], [5.156, 6.067, 6.011], [8.263, 9.516, 8.907], [6.666, 4.734, 7.75], [5.213, 7.354, 9.208], [8.953, 5.198, 11.264], [4.788, 8.552, 5.464], [4.574, 0.194, 14.688], [4.692, 6.078, 10.069], [4.737, 2.256, 7.23], [4.188, 2.267, 12.989], [1.644, 3.34, 8.762], [6.424, 5.077, 6.156], [3.791, 0.706, 13.427], [0.076, 10.291, 9.648], [3.682, 2.973, 10.436], [2.146, 0.94, 13.562], [8.926, 6.031, 8.021], [8.643, 1.626, 8.958], [3.774, 10.405, 6.736], [4.516, 3.296, 11.78], [7.264, 3.432, 12.728], [4.245, 7.67, 7.968], [7.83, 5.786, 5.656], [5.127, 8.659, 10.2], [1.404, 4.589, 6.52], [5.19, 6.207, 15.713], [0.944, 9.211, 10.512], [8.938, 6.659, 6.51], [8.978, 0.225, 6.738], [7.566, 1.899, 13.25], [2.813, 1.052, 8.818], [10.278, 5.149, 10.315], [2.357, 2.278, 9.807], [1.474, 1.742, 11.068], [3.673, 6.071, 11.342], [6.84, 4.448, 13.881], [8.029, 9.513, 7.296], [6.509, 4.794, 18.242], [10.046, 1.88, 23.574], [4.799, 9.713, 22.473], [1.3, 8.274, 23.997], [6.547, 1.878, 23.574], [1.202, 8.896, 18.734], [10.046, 7.129, 23.573], [4.675, 7.166, 19.632], [3.048, 8.596, 22.18], [8.296, 9.716, 22.476], [3.048, 7.126, 23.57], [10.045, 2.494, 18.553], [1.294, 5.833, 23.939], [1.298, 4.462, 22.471], [6.486, 6.284, 19.777], [8.292, 5.836, 23.946], [2.982, 6.131, 19.808], [1.264, 7.327, 20.184], [8.298, 3.028, 24.0], [8.234, 1.939, 20.201], [6.548, 3.348, 22.185], [6.719, 10.085, 18.173], [8.299, 8.277, 24.0], [4.797, 8.274, 23.999], [8.296, 4.466, 22.474], [9.988, 7.53, 18.26], [0.686, 6.591, 16.862], [6.465, 0.702, 19.88], [6.536, 2.225, 18.363], [3.048, 3.346, 22.179], [4.795, 3.025, 23.998], [8.256, 8.764, 18.596], [8.293, 0.586, 23.949], [10.036, 0.626, 21.989], [10.02, 10.091, 18.493], [8.504, 3.257, 16.574], [1.3, 3.024, 23.998], [3.043, 0.622, 21.988], [1.418, 3.41, 18.648], [8.3, 7.29, 20.148], [1.398, 1.983, 20.095], [4.759, 3.394, 18.703], [4.789, 2.009, 20.133], [4.844, 4.717, 20.286], [6.887, 7.341, 18.071], [1.298, 9.712, 22.472], [10.046, 8.6, 22.185], [6.543, 0.625, 21.988], [1.294, 0.583, 23.941], [4.797, 4.463, 22.472], [3.044, 5.872, 21.987], [10.573, 5.122, 18.092], [0.614, 4.47, 13.597], [6.548, 7.126, 23.573], [6.542, 5.875, 21.987], [3.125, 0.771, 19.852], [1.266, 10.036, 20.408], [0.857, 8.796, 16.502], [4.798, 0.583, 23.944], [1.047, 3.287, 16.401], [6.548, 8.599, 22.185], [3.124, 2.23, 18.232], [10.035, 5.876, 21.988], [8.227, 3.297, 18.778], [10.071, 0.951, 19.958], [10.047, 3.35, 22.185], [3.048, 1.876, 23.571], [10.056, 6.185, 19.915], [4.797, 5.832, 23.943], [9.798, 0.933, 16.05], [8.392, 4.735, 20.17], [1.282, 4.708, 20.297], [1.82, 6.303, 15.138], [3.104, 4.725, 18.294], [4.807, 10.019, 20.333], [5.365, 3.503, 16.262], [8.195, 9.96, 13.726], [2.813, 9.97, 18.334], [2.277, 7.174, 17.928], [6.703, 1.013, 15.985], [8.211, 9.934, 20.33], [9.743, 6.599, 15.166], [3.779, 7.533, 12.076], [3.18, 4.103, 15.035], [8.514, 9.019, 16.335], [7.475, 7.373, 14.105], [0.464, 6.295, 13.701], [4.625, 8.454, 17.36], [9.987, 2.807, 15.49], [6.535, 4.992, 16.209], [10.082, 1.278, 12.947], [10.028, 9.602, 15.413]]}, "run_times": ["melt and quench of 2 cells with the learned potential PET-MAD, 64 runs (164 atoms): 2,436 to 5,922 s each on 4 vCPUs (AMD EPYC, Intel Xeon).", "r²SCAN relaxation, 127 runs (164 atoms): 134 to 1,048 s each on 16 vCPUs (AMD EPYC, Intel Xeon).", "HSE06 single point, 4 runs (164 atoms): 400 to 877 s each on 16 vCPUs (AMD EPYC, Intel Xeon)."]}